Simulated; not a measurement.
{"fragment": "H", "formula": "H", "covered_by": "CH3*, 10 in the cell, or 7.4 a nm²", "face": "Mo₃Si(110)", "about": "Part of a network of reactions for the thermal atomic layer deposition of Mo3Si on itself. The slab was cut from the crystal at rev-vdW-DF2's lattice (a = 4.891 Å), and is 6.7 Å thick, with its lowest 44% of atoms held and Si outermost. In rev-vdW-DF2 it had the lowest surface energy of 15 endings of 5 low-index faces that aren't polar, each in its smallest cell, at chemical potentials midway between those of the film's equilibria with its two neighbouring solids. In rev-vdW-DF2's tests of this slab with Cl, CO and an adatom, a finer k-mesh than the energies' moved an energy of adsorption by up to 0.008 eV (0.5%), a wider cell (where the site was the same) by 0.005 eV (0.3%), and more held layers by 0.05 eV (3.1%), where the percentages are of those energies' mean size.", "method": "Plane-wave PAW DFT in our DFT code. rev-vdW-DF2 made the structures and vibrations, from starts that learned potentials proposed, and r²SCAN+rVV10, optB88-vdW and RPBE are single points on those structures. optB88-vdW is close kin to rev-vdW-DF2, so their agreement shows little. RPBE has no dispersion, so it binds large fragments too weakly, to the slab and to each other. A star marks what is adsorbed. Energies are electronic, with no zero-point energy unless they say so. PET-MAD ran with D3 dispersion. The slab is Mo48Si24, with its lowest 32 atoms held, in a cell of 1.35 nm² by 22.5 Å, with a dipole correction. Its k-mesh is 2×2 shifted for structures and 3×3 shifted for energies, which are extrapolated from a Gaussian smearing of 0.2 eV. Each energy had a search for lower electronic states. rev-vdW-DF2's also tested for a magnet, and the other methods have spin only where it found one. In a bond or a structure the slab's atoms are marked (s) and the layer's (l), and z is from the slab's highest atom under the layer alone. Atoms count as bonded within 1.22 times the sum of their covalent radii plus 0.1 Å, and hollows of different stacking aren't told apart. Wavenumbers are with the slab held still, so by the reduced mass the stretch of a bond to one of its atoms is too low, by up to about half where that atom is much the lighter. The layer is held still too, so the stretch of a heavy atom's bond to one of its light atoms can be several times too low. The layer's copies are spectators, and whatever the equation names is added to them. Every structure has that same count, which stay whole on the slab but are arranged anew, and its energy is taken against the layer alone, as its own search arranged it, which needn't be the lowest way. What is added can squeeze the spectators into the rest of a small cell, which can cost more than on a wide face at this coverage. Only a metal atom that is added, bare or in a complex, may bond to spectators, and not if one of its ligands is their like. Any other bond to one counts as another species, and so as another step. Whether such a layer would form, or last at a process's temperature, isn't tested here.", "the_layer_alone_in_rev-vdW-DF2": {"copies_by_their_bonds": {"C to 1 Si": 8, "C to 1 Mo": 2}}, "known_errors": ["Against 9 binding energies of H, O and small molecules on Ru, Rh and Ir, derived from measurements, the mean absolute error was 0.33 eV (29% of the mean size) in rev-vdW-DF2, 0.49 (43%) in r²SCAN+rVV10, 0.33 (29%) in optB88-vdW and 0.29 (25%) in RPBE. In rev-vdW-DF2, all of them were too strong. RPBE's error is mostly that of NH₃ and two alkanes, which it binds too weakly or not at all. In rev-vdW-DF2, 7 differences between them of over 0.2 eV (0.61 on average) were 25% off, and 100% had the right sign. So rev-vdW-DF2 missed our pass mark (0.2 eV and 25%, with differences under 50% off and 85% right in sign). Trends between faces are barely tested. No measured case had a halogen, a precursor or a large ligand, or was on Mo or a compound.", "That check is of clean faces. Among spectators only two values were checked, water's binding among O on Ru and CO's barrier to burning among O on Rh (with 0.44 of a layer, against the measured 0.5), and the mean absolute error was 0.18 eV (20% of the mean size) in rev-vdW-DF2, 0.33 (37%) in r²SCAN+rVV10, 0.18 (21%) in optB88-vdW and 0.27 (30%) in RPBE. These are too few for a pass.", "A lower arrangement may exist. A fragment that is no step's reactant has seldom had such a start.", "Of 161 random states and tops on covered faces, a search twice as long from another seed found one lower by over 0.1 eV for 29 (18%), by 1.12 eV at most, and only a higher one for 25. It found one for 1 of the 2 that had none.", "In 14 random cases with no spin in the narrower cells, VASP's r²SCAN+rVV10 gave the saddles' heights over their two ends within 0.008 eV of this program's on average (1.0% of their mean size), and 0.04 eV at worst."], "search": "The learned potential PET-MAD relaxed 64 starts, and then 32 changes to the lowest. Some were set aside, as a spectator rose out of contact with the slab (3 starts); a spectator broke up (3 starts). Another learned potential relaxed the lowest again. DFT relaxed 5 of the proposed structures.", "reaction": "0.5 H2(g) → H*", "its_energy_eV": {"covered": {"rev-vdW-DF2": -0.25, "r²SCAN+rVV10": -0.31, "optB88-vdW": -0.19, "RPBE": -0.08, "range": "0.23 eV, 111% of their mean size (0.12 eV without RPBE)", "signs": "agree"}, "clean": {"rev-vdW-DF2": -0.09, "r²SCAN+rVV10": -0.14, "optB88-vdW": -0.02, "RPBE": 0.07}}, "rise_from_the_clean_face_eV": {"rev-vdW-DF2": -0.16, "r²SCAN+rVV10": -0.16, "optB88-vdW": -0.17, "RPBE": -0.15, "range": "0.02 eV, 13% of their mean size (0.01 eV without RPBE)", "signs": "agree"}, "in_rev-vdW-DF2": {"bonded": "H to 3 Mo", "bonded_on_the_clean_face": "H to 3 Mo", "bonds_to_the_slab_Å": {"H1–Mo(s)": [1.93, 1.93, 1.98]}, "bader_charge_e": -0.38, "work_function_eV": {"the_layer_alone": 4.21, "with_it": 4.2}, "wavenumbers_cm-1": "852 873 1258", "to_the_nearest_spectators_Å": ["H1–H(l) 2.65", "H1–H(l) 2.93", "H1–C(l) 3.36"], "structure_Å": "H1 0.00 0.00 -0.38; Mo(s) 0.66 -1.20 -1.74; Mo(s) -1.40 0.22 -1.69; Mo(s) 1.09 1.59 -0.85; H(l) -0.01 -1.45 1.84; H(l) -0.99 1.10 2.14; C(l) 2.40 -0.53 1.91"}, "run_times": ["a search for a fragment's layers with the learned potential PET-MAD (168 atoms): 8,028 s on 16 vCPUs (AMD EPYC).", "anneals by molecular dynamics, and relaxations with a learned potential, and not DFT (112 atoms): 88 s on one shared H100.", "relaxations with a learned potential, and not DFT, 2 runs (112 to 113 atoms): 1 to 3 s each on one shared H100.", "rev-vdW-DF2 relaxation of a slab in our DFT code, 10 runs (112 to 113 atoms): 98 to 403 s each on 16 vCPUs (AMD EPYC, Intel Xeon).", "rev-vdW-DF2 single point on a slab in our DFT code, with a search for lower electronic states, 6 runs (112 to 113 atoms): 29 to 538 s each on 16 vCPUs (AMD EPYC, Intel Xeon).", "a search for a fragment's poses with the learned potential PET-MAD (73 atoms): 51 s on 16 vCPUs (AMD EPYC).", "a search for a fragment's poses among spectators with the learned potential PET-MAD (113 atoms): 354 s on 16 vCPUs (AMD EPYC).", "r²SCAN+rVV10 single point on a slab in our DFT code, with a search for lower electronic states, 3 runs (112 to 113 atoms): 177 to 1,132 s each on 16 vCPUs (AMD EPYC, Intel Xeon).", "optB88-vdW single point on a slab in our DFT code, with a search for lower electronic states, 3 runs (112 to 113 atoms): 70 to 136 s each on 16 vCPUs (AMD EPYC, Intel Xeon).", "RPBE single point on a slab in our DFT code, with a search for lower electronic states, 3 runs (112 to 113 atoms): 41 to 65 s each on 16 vCPUs (AMD EPYC).", "rev-vdW-DF2 force constants of an adsorbate by finite differences in our DFT code (113 atoms): 142 s on 16 vCPUs (Intel Xeon)."]}